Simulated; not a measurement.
{"material": "amorphous SiO₂/largely crystalline HfO₂ with an oxide layer of 50% Nb and 50% W", "family": "dipole layers between amorphous silica and largely crystalline hafnia", "design": {"dopant": "W", "codopant": "Nb", "share": 50}, "added_cations_1e14_per_cm2": {"Nb": 3.63, "W": 3.63}, "method": "Learned potentials made this structure. NEP89 quenched the two films, and PET-MAD relaxed them, and then, with every mass set to 25 u, melted the middle of the stack at 5000 K, held it at 3200 K for 4.5 ps, cooled it to 1400 K in 9 ps and then to 100 K, and relaxed it. r²SCAN at 500 eV (PAW, Γ point, dipole correction) then relaxed it for up to 12 steps, towards 0.12 eV/Å. Atoms tagged 0 stayed where the potentials put them, and those tagged 2 moved as one body. The undoped stacks' and crystalline oxides' values were calculated beforehand in the DFT code, with the same PAW files. A threshold shift is the vacuum step of a blank, which is the same stack with a layer of HfO₂, less this stack's.", "check_against_measurements": "This method missed its check: for six elements, differences between mean shifts were 0.32 V off, where 0.25 was allowed and predicting no change gives 0.44. That supports a large change's direction, and not its size. The other quantities are unchecked. No measured shift was compared for Nb. No measured shift was compared for W.", "limits": "There is no silicon channel, gate metal or fixed charge, and the layer was put at the interface by hand. The potentials have no explicit long-range electrostatics. PET-MAD's energies favour large dipoles more than r²SCAN's do, so it probably exaggerates differences between layers. The slab's free faces can set its gap. The melt's height is fixed by an assumed volume for each oxide, which the added thickness mostly repeats.", "note": "This is one small glass. Its step scatters from glass to glass by 0.6 to 1.2 V, depending on the layer, so only the mean of many is a prediction. A state's shares are as the DFT code divides it among the atoms, and another division would give other shares.", "zero_of_the_shifts": "The blank only adds HfO₂ to HfO₂, which should shift nothing, yet its vacuum step lies 0.26 ± 0.05 V from that of the stack with no layer, for an unknown cause. So the zero of these shifts is unsure by about that much, and those from the blank were mostly more negative than the measured ones. This layer's mean shift is negative from the blank and positive from the stack with no layer, so the calculation doesn't show which way it moves a threshold.", "threshold_shift_of_all_cells_V": {"mean": -0.251, "standard_error": 0.067, "cells": 125, "mean_from_the_stack_with_no_layer": 0.015}, "r2SCAN": {"vacuum_step_hafnia_less_silica_eV": -1.406, "slab_gap_eV": 2.867, "highest_filled_state_shares": {"O": 0.93, "Si": 0.0, "Hf": 0.06, "Nb": 0.0, "W": 0.0}, "lowest_empty_state_shares": {"O": 0.34, "Si": 0.01, "Hf": 0.02, "Nb": 0.42, "W": 0.21}, "threshold_shift_V": -0.118, "largest_force_left_eV_per_angstrom": 0.101, "dopants": {"Nb": {"effective_coordination_number": 4.65, "oxygen_bond_angstrom": 1.897, "share_of_its_oxygens_on_Si": 0.29, "share_of_its_oxygens_on_Hf": 0.35}, "W": {"effective_coordination_number": 4.95, "oxygen_bond_angstrom": 1.858, "share_of_its_oxygens_on_Si": 0.21, "share_of_its_oxygens_on_Hf": 0.47}}, "Si_O_Si_bridges": 43, "oxygens_on_one_Si": 10, "O_O_bonds": 0}, "structure_from_the_learned_potentials": {"cell_angstrom": [10.5, 10.5, 30.0], "elements": "O Si Si O O O Si O O O O Si O Si Si O Si Si O O O Si Si O O O O O O O O O Si O O O Si Si O O O Si O O O O Si O Si O Si O O O O Si O O Si Si O O Si Si O O Si O Si O O O Hf O O Hf O O Hf O O O Hf Hf Hf O O Hf O O Hf O O Hf O O O Hf O O O O O O Hf Hf O O O O O O O O O O O Hf Hf O O O O O O Hf Hf O O Hf O O Hf Hf Hf O O O O Hf O Hf Hf Hf O Nb O W O O O O O O W O O O W O O W O O Nb O O Nb O O O O O Nb", "tags": "110111100111101011111011101101111001010000000011000001100111110010010000122122112221122122111222111111122111211212221221112122122211222221111221111111111111111111111111111111", "positions_angstrom": [[1.769, 2.743, 9.409], [1.472, 7.885, 9.322], [0.545, 3.571, 8.725], [0.836, 0.016, 12.338], [10.358, 4.459, 9.881], [9.705, 1.903, 13.265], [4.776, 3.84, 12.43], [4.433, 6.752, 5.138], [5.133, 9.379, 5.634], [6.855, 7.127, 11.277], [4.84, 5.479, 9.354], [10.231, 5.692, 10.92], [10.254, 3.39, 15.718], [8.955, 9.348, 6.775], [2.439, 2.704, 10.905], [5.259, 4.156, 5.194], [1.838, 9.304, 11.968], [7.643, 8.069, 10.206], [3.359, 9.566, 12.433], [6.577, 8.766, 9.2], [8.772, 5.482, 11.677], [8.358, 6.497, 8.028], [0.991, 6.597, 13.434], [6.029, 4.874, 12.244], [5.354, 2.324, 12.375], [4.256, 7.725, 7.576], [8.546, 6.853, 9.56], [0.318, 7.021, 10.107], [6.817, 6.023, 7.952], [3.505, 3.87, 11.357], [8.87, 1.173, 15.575], [3.921, 1.54, 17.13], [6.165, 10.353, 9.196], [9.848, 2.943, 7.751], [9.446, 10.3, 7.989], [3.79, 1.136, 14.027], [4.066, 5.213, 5.572], [0.09, 1.402, 11.982], [5.896, 3.523, 7.604], [5.955, 1.586, 5.679], [10.474, 4.151, 5.461], [6.244, 3.152, 6.058], [1.408, 8.662, 7.812], [2.59, 8.597, 5.571], [10.284, 9.016, 5.849], [8.441, 7.936, 7.348], [7.188, 5.477, 11.281], [9.834, 1.135, 10.522], [6.064, 0.06, 6.292], [7.864, 3.404, 5.872], [1.165, 8.214, 6.279], [2.559, 4.74, 5.124], [1.379, 4.453, 7.628], [7.494, 0.785, 9.32], [1.136, 2.636, 11.866], [1.242, 4.994, 6.076], [0.971, 6.608, 6.107], [2.582, 6.707, 9.217], [10.098, 2.017, 14.855], [8.963, 0.139, 9.56], [5.38, 0.029, 10.576], [7.079, 4.471, 9.96], [9.262, 3.897, 6.536], [3.867, 6.323, 8.365], [1.827, 9.073, 10.353], [5.434, 0.229, 7.792], [4.122, 8.143, 5.977], [8.727, 9.266, 10.482], [6.134, 4.733, 8.666], [9.126, 5.378, 7.178], [7.634, 10.082, 6.135], [3.843, 5.244, 7.171], [3.75, 2.128, 19.302], [5.507, 7.564, 23.059], [5.506, 10.287, 22.865], [1.958, 10.003, 20.717], [9.006, 7.563, 23.057], [7.258, 5.077, 24.82], [0.548, 3.832, 17.597], [7.193, 6.172, 21.06], [9.009, 10.287, 22.866], [0.256, 2.636, 24.87], [9.007, 3.784, 24.447], [9.264, 4.454, 20.771], [4.393, 10.05, 17.67], [3.756, 5.078, 24.82], [9.005, 2.313, 23.057], [3.628, 7.388, 19.657], [3.756, 7.886, 24.872], [7.256, 2.636, 24.876], [9.196, 9.754, 20.848], [0.251, 0.646, 21.138], [8.462, 0.386, 19.277], [9.008, 9.033, 24.449], [0.257, 7.886, 24.872], [0.258, 10.328, 24.823], [1.963, 8.47, 19.19], [1.961, 4.554, 20.776], [2.537, 3.089, 15.528], [3.872, 6.143, 21.259], [10.087, 5.071, 18.869], [7.173, 9.026, 21.017], [0.361, 8.654, 20.97], [0.256, 5.078, 24.82], [2.007, 3.783, 24.447], [7.079, 7.544, 19.612], [2.031, 3.22, 18.882], [5.536, 0.78, 19.148], [7.256, 10.326, 24.822], [3.761, 3.616, 20.801], [2.907, 0.256, 19.017], [9.008, 5.037, 22.863], [3.694, 8.86, 21.106], [2.007, 10.286, 22.865], [5.507, 5.038, 22.864], [5.507, 2.313, 23.06], [7.02, 1.118, 21.192], [5.507, 3.784, 24.447], [7.256, 6.449, 23.347], [3.767, 1.015, 21.192], [4.024, 7.76, 17.467], [0.183, 6.047, 21.172], [2.007, 2.312, 23.058], [8.984, 8.028, 19.492], [3.757, 2.637, 24.873], [3.756, 1.197, 23.348], [5.495, 4.762, 20.732], [7.257, 7.885, 24.874], [2.006, 5.037, 22.864], [2.007, 9.033, 24.448], [7.235, 3.628, 20.991], [5.324, 6.078, 19.097], [0.256, 6.448, 23.346], [5.508, 9.034, 24.449], [0.255, 1.198, 23.347], [2.006, 7.564, 23.056], [3.757, 10.327, 24.824], [5.652, 3.223, 19.201], [10.452, 1.67, 17.733], [0.386, 7.177, 19.41], [5.361, 8.737, 19.218], [7.256, 1.198, 23.349], [3.756, 6.449, 23.346], [5.378, 10.079, 20.827], [7.096, 7.086, 17.529], [5.394, 6.661, 16.963], [8.279, 8.568, 14.865], [7.183, 2.139, 19.624], [1.808, 5.139, 16.678], [9.148, 9.545, 17.093], [3.191, 9.822, 16.096], [3.211, 1.312, 11.111], [0.98, 1.159, 15.06], [0.689, 5.566, 12.236], [3.061, 4.75, 15.37], [8.789, 2.938, 19.378], [6.038, 9.888, 16.396], [1.315, 8.013, 12.775], [8.938, 0.81, 17.418], [4.56, 4.999, 16.434], [2.134, 5.974, 19.357], [9.934, 8.116, 15.825], [2.281, 6.03, 14.26], [7.4, 1.833, 17.644], [4.585, 0.544, 12.207], [10.279, 6.769, 14.531], [10.469, 7.278, 17.307], [2.818, 1.04, 15.518], [0.346, 3.457, 21.163], [5.962, 9.949, 13.369], [4.15, 4.271, 13.879], [5.588, 7.341, 15.162], [0.695, 9.12, 15.356], [6.469, 9.006, 14.849]]}, "structure_after_r2SCAN": {"cell_angstrom": [10.5, 10.5, 30.0], "elements": "O Si Si O O O Si O O O O Si O Si Si O Si Si O O O Si Si O O O O O O O O O Si O O O Si Si O O O Si O O O O Si O Si O Si O O O O Si O O Si Si O O Si Si O O Si O Si O O O Hf O O Hf O O Hf O O O Hf Hf Hf O O Hf O O Hf O O Hf O O O Hf O O O O O O Hf Hf O O O O O O O O O O O Hf Hf O O O O O O Hf Hf O O Hf O O Hf Hf Hf O O O O Hf O Hf Hf Hf O Nb O W O O O O O O W O O O W O O W O O Nb O O Nb O O O O O Nb", "tags": "110111100111101011111011101101111001010000000011000001100111110010010000122122112221122122111222111111122111211212221221112122122211222221111221111111111111111111111111111111", "positions_angstrom": [[1.744, 2.721, 9.394], [1.461, 7.869, 9.298], [0.545, 3.571, 8.725], [0.763, -0.022, 12.292], [10.307, 4.436, 9.854], [9.57, 1.866, 13.112], [4.748, 3.774, 12.375], [4.433, 6.752, 5.138], [5.133, 9.379, 5.634], [6.836, 7.109, 11.285], [4.846, 5.49, 9.353], [10.186, 5.681, 10.866], [10.053, 3.299, 15.544], [8.955, 9.348, 6.775], [2.424, 2.656, 10.874], [5.259, 4.156, 5.194], [1.774, 9.273, 11.938], [7.623, 8.049, 10.206], [3.287, 9.528, 12.414], [6.574, 8.731, 9.178], [8.747, 5.461, 11.672], [8.358, 6.497, 8.028], [0.947, 6.541, 13.345], [5.991, 4.834, 12.24], [5.337, 2.264, 12.318], [4.256, 7.725, 7.576], [8.523, 6.828, 9.569], [0.29, 6.994, 10.037], [6.817, 6.023, 7.952], [3.501, 3.819, 11.284], [8.671, 1.078, 15.392], [3.709, 1.353, 16.972], [6.148, 10.314, 9.185], [9.848, 2.943, 7.751], [9.446, 10.3, 7.989], [3.645, 1.144, 13.898], [4.066, 5.213, 5.572], [0.054, 1.374, 11.91], [5.896, 3.523, 7.604], [5.955, 1.586, 5.679], [10.474, 4.151, 5.461], [6.244, 3.152, 6.058], [1.408, 8.662, 7.812], [2.59, 8.597, 5.571], [10.284, 9.016, 5.849], [8.441, 7.936, 7.348], [7.158, 5.453, 11.287], [9.838, 1.129, 10.444], [6.064, 0.06, 6.292], [7.864, 3.404, 5.872], [1.165, 8.214, 6.279], [2.559, 4.74, 5.124], [1.379, 4.453, 7.628], [7.468, 0.751, 9.326], [1.135, 2.584, 11.859], [1.242, 4.994, 6.076], [0.971, 6.608, 6.107], [2.583, 6.704, 9.218], [9.918, 1.916, 14.708], [8.942, 0.117, 9.541], [5.328, -0.049, 10.541], [7.064, 4.456, 9.964], [9.262, 3.897, 6.536], [3.867, 6.323, 8.365], [1.781, 9.058, 10.329], [5.434, 0.229, 7.792], [4.122, 8.143, 5.977], [8.706, 9.25, 10.476], [6.134, 4.733, 8.666], [9.126, 5.378, 7.178], [7.634, 10.082, 6.135], [3.843, 5.244, 7.171], [3.514, 1.89, 19.111], [5.257, 7.274, 22.851], [5.256, 9.998, 22.657], [1.729, 9.745, 20.502], [8.756, 7.274, 22.849], [7.008, 4.788, 24.612], [0.373, 3.678, 17.394], [6.967, 5.9, 20.856], [8.759, 9.997, 22.658], [0.006, 2.347, 24.662], [8.756, 3.495, 24.239], [9.019, 4.208, 20.567], [4.181, 9.824, 17.46], [3.505, 4.788, 24.612], [8.754, 2.023, 22.849], [3.391, 7.138, 19.443], [3.506, 7.596, 24.664], [7.006, 2.346, 24.667], [8.958, 9.513, 20.633], [0.014, 0.387, 20.929], [8.229, 0.189, 19.077], [8.758, 8.744, 24.241], [0.007, 7.596, 24.664], [0.007, 10.039, 24.614], [1.733, 8.223, 18.983], [1.717, 4.296, 20.572], [2.322, 2.967, 15.41], [3.635, 5.879, 21.045], [9.856, 4.852, 18.661], [6.934, 8.774, 20.829], [0.13, 8.405, 20.77], [0.005, 4.789, 24.612], [1.757, 3.494, 24.239], [6.851, 7.305, 19.432], [1.818, 3.007, 18.689], [5.299, 0.546, 18.963], [7.006, 10.037, 24.614], [3.522, 3.356, 20.619], [2.689, 0.003, 18.799], [8.758, 4.748, 22.655], [3.459, 8.594, 20.896], [1.757, 9.997, 22.657], [5.257, 4.748, 22.656], [5.257, 2.023, 22.852], [6.784, 0.861, 20.987], [5.257, 3.495, 24.239], [7.006, 6.159, 23.138], [3.507, 0.74, 20.99], [3.802, 7.558, 17.252], [-0.071, 5.79, 20.971], [1.757, 2.023, 22.849], [8.748, 7.81, 19.303], [3.506, 2.347, 24.665], [3.506, 0.908, 23.14], [5.245, 4.516, 20.521], [7.007, 7.596, 24.666], [1.756, 4.748, 22.656], [1.757, 8.744, 24.24], [6.972, 3.355, 20.808], [5.112, 5.855, 18.896], [0.006, 6.158, 23.138], [5.257, 8.745, 24.241], [0.005, 0.908, 23.139], [1.756, 7.275, 22.848], [3.506, 10.038, 24.615], [5.405, 2.992, 18.995], [10.232, 1.52, 17.529], [0.147, 6.946, 19.217], [5.131, 8.498, 19.021], [7.006, 0.909, 23.14], [3.506, 6.159, 23.138], [5.137, 9.821, 20.62], [6.912, 6.889, 17.356], [5.216, 6.483, 16.779], [8.129, 8.384, 14.684], [6.934, 1.912, 19.433], [1.633, 5.04, 16.528], [8.955, 9.401, 16.898], [3.078, 9.666, 15.811], [3.178, 1.255, 11.029], [0.79, 1.048, 14.922], [0.69, 5.52, 12.138], [2.906, 4.614, 15.256], [8.532, 2.723, 19.162], [5.903, 9.672, 16.282], [1.235, 7.978, 12.727], [8.71, 0.663, 17.223], [4.394, 4.802, 16.339], [1.891, 5.731, 19.172], [9.782, 7.99, 15.66], [2.233, 5.98, 14.175], [7.133, 1.624, 17.445], [4.529, 0.495, 12.16], [10.187, 6.646, 14.39], [10.255, 7.117, 17.137], [2.64, 0.917, 15.354], [0.094, 3.206, 20.948], [5.86, 9.874, 13.295], [4.042, 4.138, 13.804], [5.419, 7.169, 14.981], [0.551, 9.01, 15.246], [6.321, 8.827, 14.714]]}, "run_times": ["melt and quench of 2 cells with the learned potential PET-MAD, 64 runs (174 atoms): 2,181 to 5,642 s each on 4 vCPUs (AMD EPYC, Intel Xeon).", "r²SCAN relaxation, 128 runs (174 atoms): 111 to 949 s each on 16 vCPUs (AMD EPYC, Intel Xeon).", "HSE06 single point, 4 runs (174 atoms): 442 to 530 s each on 16 vCPUs (AMD EPYC)."]}